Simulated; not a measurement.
{"property": "core-level binding energies and their shifts (XPS)", "surface": "bare Ru(0001)", "species": "HfI4 (hafnium tetraiodide), adsorbed whole. Its Hf is bonded to 3 Ru of the surface; 2 of its I are each bonded to 2 Ru of the surface; 2 of its I are each bonded to 3 Ru of the surface.", "structure_from": "r²SCAN+rVV10 in our DFT code relaxed it, after a search with a learned potential. It's the lowest structure found in which the adsorbate stays whole, and its reactions, which may lead lower, weren't searched for. In that functional it lies at -5.67 eV from the clean slab and the free adsorbate.", "series": ["Core levels after adsorption of compounds of Hf on bare Ru(0001), changing the ligands", "Core levels after adsorption of the compounds MI4 on bare Ru(0001), changing the central atom M", "Core levels after adsorption of HfI4 on the close-packed faces of bare metals, changing the metal", "Core levels after adsorption of HfI4 on the metals, nitrides and oxides that meet in selective deposition, changing the surface", "Core levels after adsorption of HfI4 on Ru(0001), changing how the surface is ended"], "slab": "The slab was cut from the bulk crystal, with 4 atomic layers. The lowest 2 are held at the bulk's places. Here its cell has 64 Ru, Hf and 4 I in all, on 1.01 nm², which makes 0.99 of the added species per nm².", "definition": "A binding energy is the energy that takes one electron out of that atom's core shell, with the other electrons relaxed and the nuclei held, as in the main line of an X-ray photoelectron spectrum (XPS). It counts from the Fermi level. For a shift from a gas, the clean face's work function is added. A shift is this line less the other, so that a positive one is a higher binding energy. Its initial-state part is the change in the depth of the shell's Kohn–Sham level without a hole, and its final-state part is the rest, which is negative where the hole is better screened. Satellites, multiplets and vibrations are left out.", "method": "Plane-wave PAW DFT in VASP 6.6.1, in r²SCAN, RPBE and PBEsol, all on that one structure, with a cutoff of 450 eV, real-space projectors, Gaussian smearing of 0.15 eV, a shifted 3×3 mesh, and the Coulomb kernel cut off across the vacuum. The PAW files are Ru, Hf_sv_GW and I. Each energy is the difference of two self-consistent total energies, with and without the hole (ΔSCF). The hole is spherical and has no spin, and the rest of the core is frozen. The runs have no spin. The electron goes to the Fermi level. Our own classical correction, for a charge and its mirror image with the calculated dipole, takes out the repulsion of the hole's periodic images. Charges are Bader's, from critic2, and count the hole's own. They're only a rough guide to a shift, since a hole makes its atom's basin swell, and the border between two atoms of one element moves easily. So a species' gain of Bader electrons overstates what the hole draws from the slab, most of all where its atom is bonded to the surface. A bond here is a distance within about 0.4 Å of the sum of two covalent radii.", "scale": "The calculation gives only differences, so each functional is made to match one measured line of each element, which no shift depends on: Hf 4f7/2 at 14.2 eV from the Fermi level in hafnium (as given by the X-Ray Data Booklet); I 3d5/2 at 627.56 eV in HI gas (as given by Beach, 1985); Ru 3d5/2 at 280 eV from the Fermi level in ruthenium (as given by the X-Ray Data Booklet).", "known_errors": "Our lab check was on faces of metals, clean and with atoms or small molecules. r²SCAN missed 19 measured shifts of the substrate's own top atoms by 0.07 eV on average, or 20% of their mean size (RPBE by 0.06 eV and PBEsol by 0.06 eV), and by 0.1 at most, and had the right sign in 15 of the 15 of 0.2 eV or more. It missed 34 binding energies by 0.20 eV on average, or 0.05% (RPBE by 0.26 eV and PBEsol by 0.27 eV), and by 0.7 at most. In a change of those from one species or surface to another it missed by 0.29 eV, or 23% of the changes' mean size. That met our own marks. It had no case like this one, with such a species on this sort of substrate, so these values' errors may be larger. A transition metal's own line in a compound is less sure: r²SCAN missed 6 measured shifts of Ti, Cr, Fe and Co between gases by 0.45 eV on average, or 18% (HSE06 by 0.30 eV). The scale of Hf is set in a metallic crystal, and carries over to other materials less well. On such scales r²SCAN's binding energies of gases were off from measurements by -0.1 to +0.1 eV for Sn, -1.2 to -0.3 eV for Ti, -1.1 to -0.3 eV for Cr, +0.3 to +0.4 eV for Fe and +0.2 to +0.9 eV for Co (at most 0.3%), and no other element was tested. A distance between such a line and another element's has that error too, and shifts between like compounds should be surer. On the molecules by which we chose the PAW files, r²SCAN's shifts differed on average from those of all-electron PySCF, whose whole core relaxes, by 0.04 eV for Hf (2%; 3 molecules; 0.25 eV in the final-state part alone), 0.05 eV for I (1%; 3 molecules; 0.32 eV in the final-state part alone) and 0.34 eV for Ru (5%; 3 molecules; 0.07 eV in the final-state part alone). In tests on Al, Cu or Ru, a line moved by 0.02 eV on average and 0.07 at most with the holes twice as far apart, at the same coverage (6 holes, in PBEsol); by 0.01 eV on average and 0.02 at most with a finer k-mesh (6 holes, in PBEsol); by 0.04 eV on average and 0.14 at most with a cutoff of 600 eV and exact projectors (6 holes, in r²SCAN). At the top of a tall species the holes' distance moved one by 0.11 eV. No thicker slab of a metal was tested. No shift of a surface species from a free molecule was checked against measurements, and such a one also has the error of the face's vacuum level. The lines are for this coverage, and include the field of the species in the other cells. In three PBEsol tests outside metals, a quarter of the coverage moved a line by 0.14 to 0.37 eV, or 14 to 27% of the species' change to the vacuum level. A line also depends on its structure: bonds 0.02 Å shorter moved one molecule's Hf 4f by 0.22 eV.", "doubts_on_the_structure": ["It counts as whole, but has 1 Hf–I bond stretched by over 18%, and so has gone part of the way to a reaction."], "substrate": {"about": "Its own lines are of a hole in a supercell of 96 atoms of the bulk crystal, at the slab's calculated lattice. The scales' crystals have lattices of their own, so even a pure metal's line can differ a little from the one that sets its scale.", "binding_energy_eV": {"Ru 3d5/2": {"r²SCAN": 279.99, "RPBE": 280.0, "PBEsol": 279.99}}, "clean_face's_work_function_eV": {"r²SCAN": 5.05, "RPBE": 4.87, "PBEsol": 5.17}, "work_function_with_the_species_in_r²SCAN_eV": 3.81}, "lines": [{"line": "Hf 4f7/2", "atom": "Hf1", "which_is": "Hf in HfI4, bonded to 4 I, and to 3 Ru of the surface", "atoms_like_it_with_itself": 1, "bond_lengths_ang": {"I": [3.06, 3.08, 3.08, 3.17], "surface Ru": [2.43, 2.62, 2.76]}, "height_over_the_clean_face's_outermost_heavy_atom_ang": 2.0, "binding_energy_eV": {"r²SCAN": 15.11, "RPBE": 15.03, "PBEsol": 15.0}, "shifts": [{"from": "free HfI4's Hf bonded to 4 I", "eV": {"r²SCAN": -3.14, "RPBE": -3.02, "PBEsol": -2.78}, "initial-state_part_in_r²SCAN_eV": -0.64, "final-state_part_in_r²SCAN_eV": -2.5}], "in_r²SCAN": {"bader_charge_without_and_with_the_hole_e": [1.48, 1.07], "species'_gain_of_bader_electrons_with_the_hole": 1.24, "correction_for_the_hole's_images_already_included_eV": 0.0}}, {"line": "I 3d5/2", "atom": "I2", "which_is": "I in HfI4, bonded to Hf, and to 3 Ru of the surface", "atoms_like_it_with_itself": 2, "bond_lengths_ang": {"Hf": [3.17], "surface Ru": [2.74, 2.8, 2.83]}, "height_over_the_clean_face's_outermost_heavy_atom_ang": 2.3, "binding_energy_eV": {"r²SCAN": 620.31, "RPBE": 620.34, "PBEsol": 620.33}, "shifts": [{"from": "free HfI4's I bonded to Hf", "eV": {"r²SCAN": -0.94, "RPBE": -1.02, "PBEsol": -0.81}, "initial-state_part_in_r²SCAN_eV": 1.66, "final-state_part_in_r²SCAN_eV": -2.6}], "in_r²SCAN": {"bader_charge_without_and_with_the_hole_e": [-0.31, -0.02], "species'_gain_of_bader_electrons_with_the_hole": 0.81, "correction_for_the_hole's_images_already_included_eV": 0.0}}, {"line": "I 3d5/2", "atom": "I3", "which_is": "I in HfI4, bonded to Hf, and to 2 Ru of the surface", "atoms_like_it_with_itself": 2, "bond_lengths_ang": {"Hf": [3.08], "surface Ru": [2.74, 2.84]}, "height_over_the_clean_face's_outermost_heavy_atom_ang": 2.5, "binding_energy_eV": {"r²SCAN": 620.11, "RPBE": 620.14, "PBEsol": 620.13}, "shifts": [{"from": "free HfI4's I bonded to Hf", "eV": {"r²SCAN": -1.15, "RPBE": -1.22, "PBEsol": -1.02}, "initial-state_part_in_r²SCAN_eV": 1.39, "final-state_part_in_r²SCAN_eV": -2.54}], "in_r²SCAN": {"bader_charge_without_and_with_the_hole_e": [-0.38, -0.04], "species'_gain_of_bader_electrons_with_the_hole": 0.79, "correction_for_the_hole's_images_already_included_eV": 0.0}}, {"line": "Ru 3d5/2", "atom": "Ru4", "which_is": "surface Ru bonded to 9 Ru, and to I and Hf of the species", "atoms_like_it_with_itself": 2, "bond_lengths_ang": {"Ru": "2.61 to 2.80", "species I": [2.75], "species Hf": [2.76]}, "height_over_the_clean_face's_outermost_heavy_atom_ang": 0.1, "binding_energy_eV": {"r²SCAN": 279.63, "RPBE": 279.65, "PBEsol": 279.66}, "shifts": [{"from": "the substrate's own line", "eV": {"r²SCAN": -0.36, "RPBE": -0.35, "PBEsol": -0.33}, "initial-state_part_in_r²SCAN_eV": -0.35, "final-state_part_in_r²SCAN_eV": -0.01}], "in_r²SCAN": {"bader_charge_without_and_with_the_hole_e": [-0.16, -0.41], "correction_for_the_hole's_images_already_included_eV": 0.0}}, {"line": "Ru 3d5/2", "atom": "Ru5", "which_is": "surface Ru bonded to 9 Ru, and to I of the species", "atoms_like_it_with_itself": 8, "bond_lengths_ang": {"Ru": "2.58 to 2.73", "species I": [2.74]}, "height_over_the_clean_face's_outermost_heavy_atom_ang": 0.0, "binding_energy_eV": {"r²SCAN": 279.65, "RPBE": 279.67, "PBEsol": 279.69}, "shifts": [{"from": "the substrate's own line", "eV": {"r²SCAN": -0.35, "RPBE": -0.32, "PBEsol": -0.3}, "initial-state_part_in_r²SCAN_eV": -0.31, "final-state_part_in_r²SCAN_eV": -0.04}], "in_r²SCAN": {"bader_charge_without_and_with_the_hole_e": [-0.01, -0.28], "range_of_the_like_atoms'_initial-state_shifts_from_this_one_eV": [-0.03, 0.05], "correction_for_the_hole's_images_already_included_eV": 0.0}}, {"line": "Ru 3d5/2", "atom": "Ru6", "which_is": "surface Ru bonded to 9 Ru, and to Hf of the species", "atoms_like_it_with_itself": 1, "bond_lengths_ang": {"Ru": "2.56 to 2.81", "species Hf": [2.43]}, "height_over_the_clean_face's_outermost_heavy_atom_ang": 0.0, "binding_energy_eV": {"r²SCAN": 279.44, "RPBE": 279.48, "PBEsol": 279.47}, "shifts": [{"from": "the substrate's own line", "eV": {"r²SCAN": -0.55, "RPBE": -0.52, "PBEsol": -0.52}, "initial-state_part_in_r²SCAN_eV": -0.6, "final-state_part_in_r²SCAN_eV": 0.05}], "in_r²SCAN": {"bader_charge_without_and_with_the_hole_e": [-0.2, -0.47], "correction_for_the_hole's_images_already_included_eV": 0.0}}], "agreement_of_the_functionals": {"shifts_whose_sign_they_agree_on": 6, "shifts_whose_sign_they_disagree_on": 0, "their_mean_span": "0.15 eV, or 14% of the shifts' mean size"}, "clean_face's_top_atoms'_binding_energies_in_r²SCAN_eV": ["Ru bonded to 9 Ru, 0.0 Å deep: 279.65", "Ru bonded to 12 Ru, 2.0 Å deep: 280.16"], "structure": {"about": "In Å, with z along the outward normal. The atoms with lines are numbered, and the rest of the species and the slab's nearest atoms follow.", "cell_ang": [[10.788, 0.0, 0.0], [-5.394, 9.343, 0.0], [0.0, 0.0, 19.0]], "atoms": ["Hf1 0.00 0.00 0.00", "I2 -2.90 -1.24 0.31", "I3 1.02 -2.87 0.43", "Ru4 -0.21 1.95 -1.95", "Ru5 -0.22 -2.79 -2.01", "Ru6 1.18 -0.46 -2.08", "I -1.53 2.64 0.36", "I 2.95 0.72 0.43", "Ru 1.12 -2.00 -4.11", "Ru -0.23 0.35 -4.07", "Ru 2.49 0.36 -4.13", "Ru -0.23 -4.34 -4.08", "Ru -1.57 -2.00 -4.08", "Ru 1.12 2.68 -4.07", "Ru -1.63 -0.47 -1.99", "Ru 3.80 -0.43 -2.01", "Ru -1.58 2.67 -4.08", "Ru 2.47 -2.76 -2.01", "Ru -1.56 4.24 -2.02", "Ru 1.13 4.26 -2.05", "Ru 1.09 -5.12 -2.05", "Ru -1.59 -5.11 -2.04", "Ru 2.48 1.92 -2.01", "Ru -2.95 -2.81 -2.01", "Ru -2.94 1.92 -2.00", "Ru -4.29 -0.42 -2.02", "Ru -0.21 -7.41 -2.04"]}, "run_times": ["the ground state of a slab in VASP, in PBEsol and then RPBE and then r²SCAN (69 atoms): 1,443 s on 16 vCPUs (Intel Xeon).", "a core hole of a slab in VASP, in PBEsol and then RPBE and then r²SCAN, 6 runs (69 atoms): 1,237 to 2,081 s each on 16 vCPUs (AMD EPYC, Intel Xeon)."]}